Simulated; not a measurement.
{"formula": "LaRhIr2B", "space_group": "P4/mmm", "property": "relaxed structure and formation energy", "method": {"name": "r²SCAN", "program": "our DFT code", "known_error": "On alloys and other crystals with few anions or none in our tests, it missed measured formation enthalpies by 0.05 eV per atom and volumes by 1.5% on average. Its competing phases and elements may have used any of our builds. Put on one zero, their energies agreed within 0.13 meV per atom in nine of ten, but about one magnetic run in fifty ended in another state."}, "notes": ["A learned potential took the relaxation's first steps, and DFT finished it. No distortion of lower symmetry was looked for, except any that an order of spins or orbitals brings, so the crystal may be unstable against one.", "The values with spin–orbit coupling rest on a further run, with no atom moved. All the others leave it out. In our tests on six compounds, our DFT code and VASP differed by 0.01 eV per atom on average in the coupling's effect on the formation energy.", "The hull is built from a list of measured and predicted phases of these elements, in the same method. Most of those were relaxed by a learned potential and then loosely by DFT, which in a few left the potential's cell as it was.", "In our tests the cohesive energies of 22 transition metals missed by 0.4 eV per atom on average, and a compound carries its elements' errors in proportion.", "The states at the Fermi level are averaged over about 0.1 eV.", "The formation energy is relative to double hcp La, fcc Rh, fcc Ir and α-rhombohedral B.", "Our list of phases has no other structure of this formula, so none was compared."], "caution": "Some of these results are doubtful; see the notes after them.", "values": {"formation_energy_eV_per_atom": -0.609, "energy_above_hull_meV_per_atom": 101, "cohesive_energy_eV_per_atom": 6.57, "band_gap_eV": 0.0, "states_at_fermi_level_per_eV_per_atom": 0.68, "unenhanced_sommerfeld_coefficient_mJ_per_K2_per_mol_of_atoms": 1.61, "density_g_per_cm3": 13.49, "volume_Å3_per_atom": 15.68, "magnetic_order": "none", "list_of_orders": [{"order": "parallel spins (0.2 μB on Rh)", "energy_meV_per_magnetic_atom": -5.3}, {"order": "no moments", "energy_meV_per_magnetic_atom": 0}], "formation_energy_with_spin_orbit_eV_per_atom": -0.586, "band_gap_with_spin_orbit_eV": 0.0, "states_at_fermi_level_with_spin_orbit_per_eV_per_atom": 0.7, "dimensions_of_bonding": 3, "is_polar": false, "nearest_neighbours_Å": {"Ir–B": 2.12, "Rh–B": 2.17, "La–Rh": 3.0}, "neighbours": {"La": "4 Rh at 3.00 Å and 8 Ir at 3.04 Å [cuboctahedron]", "Rh": "2 B at 2.17 Å (180° apart), 4 La at 3.00 Å and 8 Ir at 3.04 Å", "Ir": "2 B at 2.12 Å (180° apart), 4 Ir at 3.00 Å, 4 La at 3.04 Å and 4 Rh at 3.04 Å", "B": "4 Ir at 2.12 Å and 2 Rh at 2.17 Å [BIr₄Rh₂ octahedron]"}, "lowest_mixture_of_other_formulas": [{"formula": "La2Ir5B2", "space_group": "R-3m", "share_of_atoms": 0.43, "formation_energy_eV_per_atom": -0.771, "structure_is_by_analogy": true}, {"formula": "La2Rh9B6", "space_group": "P6/mmm", "share_of_atoms": 0.296, "formation_energy_eV_per_atom": -0.709, "structure_is_from": "the Materials Project"}, {"formula": "La3Rh2Ir7", "space_group": "R-3m", "share_of_atoms": 0.261, "formation_energy_eV_per_atom": -0.608, "structure_is_from": "Alexandria"}, {"formula": "LaIr2", "space_group": "Fd-3m", "share_of_atoms": 0.013, "formation_energy_eV_per_atom": -0.781, "structure_is_from": "the Materials Project"}], "energy_above_that_mixture_meV_per_atom": 101}, "structure": {"cell": {"a": 4.247, "c": 4.348}, "sites": [["La", "1a", 0, 0, 0], ["Rh", "1c", 0.5, 0.5, 0], ["Ir", "2e", 0, 0.5, 0.5], ["B", "1d", 0.5, 0.5, 0.5]], "relaxed_in": "r²SCAN", "before_relaxation": {"source": "a calculated one from the Alexandria database", "space_group": "P4/mmm", "cell": {"a": 4.276, "c": 4.366}, "sites": [["La", "1a", 0, 0, 0], ["Rh", "1c", 0.5, 0.5, 0], ["Ir", "2e", 0, 0.5, 0.5], ["B", "1d", 0.5, 0.5, 0.5]]}}, "notes_on_the_results": {"notes": ["This is the lowest state found from nine collinear starts. The list's distances and energies, per Rh, are from rougher runs with fewer k-points, on the structure relaxed from parallel spins. With the two compared states relaxed and with the full k-points, the lowest of them loses its moments."]}, "run_times": {"relaxation_and_ground_state": ["The learned potential PET-MAD, first guess at the structure, which DFT may not use (5 atoms): 16 s on 4 vCPUs (AMD EPYC).", "Our DFT code, r²SCAN single point, 19 runs: from 6 s (5 atoms, 400 k-points, light settings) to 82 s (10 atoms, 216 k-points, spin-polarised, light settings) on 4 vCPUs (Intel Xeon), summing to 8.0 min.", "Our DFT code, r²SCAN single point (20 atoms, 128 k-points, spin-polarised, light settings): 25 s on 16 vCPUs (Intel Xeon).", "Our DFT code, r²SCAN relaxation (5 atoms, 490 k-points, 5 steps): 14 s on 4 vCPUs (Intel Xeon).", "Our DFT code, r²SCAN single point with band energies (5 atoms, 588 k-points, bands at 258 k-points): 15 s on 4 vCPUs (Intel Xeon).", "Our DFT code, r²SCAN single point with density of states (5 atoms, 250 k-points, 2,000-point k-mesh for the density of states): 13 s on 4 vCPUs (Intel Xeon).", "Our DFT code, r²SCAN+SOC single point with density of states (5 atoms, 250 k-points, 2,000-point k-mesh for the density of states): 14 s on 16 vCPUs (Intel Xeon).", "Together these used 46 vCPU-minutes."]}}